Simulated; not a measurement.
{"formula": "ScAl7N8", "space_group": "Cm", "property": "a dopant's or impurity's charge states, levels and formation energy", "of": {"defect": "B on Sc's site"}, "series": ["Guests on Sc's site in ScAl7N8 (Cm)", "B on Sc's site in different crystals"], "results": {"r²SCAN": {"method": {"name": "r²SCAN supercell at one k-point, searched from several starting structures in PBEsol, corrected for its size, and set against HSE06's band edges, with the energies of the states that are stable or nearly so from a larger supercell of 128 atoms", "program": "VASP 6.6.1 for the supercells and the alignment of the band edges, and our DFT code for the host's permittivities, gap in HSE06 and competing phases, with our own scripts for the search, the relaxations and the size correction", "known_error": "As it's run here, against 16 measured levels of s and p elements on a site (12 in Si or Ge), this method was 0.09 eV off on average, or 7% of the gap (34% at worst), where guessing mid-gap is 31% off. That passed our mark. It gave no value for 2 more. The tests of the method as it's run here weren't blind: the calculation, and our rules for which values count, were refined after results on those cases had been seen, though nothing was fitted to them. Localised holes have come out as much as 0.8 eV too deep, which for Zn in Ga₂O₃ was 108% of the measured depth. Formation energies were checked only for 8 interstitial 3d metals in Si, and were 0.43 eV (16%) from measured ones on average, and mostly too low.", "formation_energies": "They are VASP's, all raised by 0.15 eV, which is our DFT code's difference from it on single points at a charge of 0, each with its own elements. That is because VASP's PAW files here are lighter."}, "values": {"host_band_gap_in_HSE06_eV": 5.35, "stable_charges": [1, 0], "transition_levels": [{"charges": "+1/0", "rests_on": "the carrier's orbital in the distorted cell without it, which avoids self-interaction", "above_valence_band_eV": 1.07, "below_conduction_band_eV": 4.27, "kind": "hole localised at the defect"}], "formation_energy_with_fermi_level_at_valence_band_top_eV": {"+2": 0.02, "+1": -0.56, "0": 0.52, "-1": 6.14, "-2": 12.06}, "formation_energy_with_fermi_level_in_mid_gap_eV": 0.52, "growth_for_these_energies": {"favours_the_defect": "most", "chemical_potentials_from_elements_at_0_K_eV": {"B": -1.72, "Sc": -3.33}, "in_equilibrium_with": ["the phases into which the crystal would decompose, in its place", "solid BN from the Materials Project", "solid ScN from the Materials Project"]}, "unpaired_electrons": {"+1": 1, "0": 0}, "capture_of_a_carrier": {"charge_before": 1, "captures": "electron", "zero_phonon_line_eV": 4.27, "relaxation_energy_eV": 1.25, "mean_phonon_energy_meV": 58, "huang_rhys_factor": 21.5, "classical_barrier_to_nonradiative_capture_eV": 1.82, "emission_peak_if_radiative_eV": 3.02, "emission_width_at_300_K_eV": 0.71}}, "bader_charges": {"method": "Bader's partition of r²SCAN's density in our DFT code, on VASP's structures and spins, in units of e. They are usually much smaller than formal charges.", "by_the_cell's_charge": {"0": {"guest": 2.19, "atom_that_it_replaces": 1.87, "nearest_neighbours": [{"element": "N", "count": 4, "mean_charge": -2.41, "in_the_perfect_crystal": -2.34}]}}}, "second_code": {"method": "Our DFT code repeated the stable states in r²SCAN as single points on VASP's structures and spins, with its own PAW files and its own energies of the elements. It then searched each for a lower electronic state, with the spin free and the atoms held. The structures, the band edges, any change in a larger supercell and any hydrogen-like estimate are taken from the first calculation, so those aren't checked. For a localised carrier only the closed shell at its structure was repeated, since its energy is taken from that.", "levels_above_valence_band": {"(+1/0)": {"VASP_eV": 1.07, "dft_eV": 1.09, "difference_as_percent_of_the_gap": 0.3}}, "formation_energy_from_the_elements_in_mid_gap": {"VASP_eV": 1.99, "dft_eV": 2.13, "difference_as_percent": 7.4}, "search_by_charge": {"0": "It found no state more than 0.05 eV lower."}}}, "HSE06": {"method": {"name": "HSE06 supercell at one k-point, with the atoms relaxed from where r²SCAN left them after a search in PBEsol, and corrected for its size, with r²SCAN's changes of energy in a larger supercell of 128 atoms", "program": "Our DFT code, after the semilocal runs in VASP 6.6.1, with our own scripts for the search, the relaxations and the size correction", "known_error": "As it's run here, against 18 measured levels of s and p elements on a site (13 in Si or Ge), this method was 0.08 eV off on average, or 9% of the gap (36% at worst), and mostly too high, where guessing mid-gap is 32% off. That passed our mark. The tests of the method as it's run here weren't blind: the calculation, and our rules for which values count, were refined after results on those cases had been seen, though nothing was fitted to them. It usually binds a localised hole less deeply than the study in r²SCAN does."}, "values": {"host_band_gap_eV": 5.35, "stable_charges": [1, 0], "transition_levels": [{"charges": "+1/0", "above_valence_band_eV": 0.82, "below_conduction_band_eV": 4.53}], "capture_of_a_carrier": {"charge_before": 1, "captures": "electron", "zero_phonon_line_eV": 4.53, "relaxation_energy_eV": 1.38, "mean_phonon_energy_meV": 59, "huang_rhys_factor": 23.3, "classical_barrier_to_nonradiative_capture_eV": 1.8, "emission_peak_if_radiative_eV": 3.15, "emission_width_at_300_K_eV": 0.75}}}, "DD-RSH-CAM": {"method": {"name": "DD-RSH-CAM supercell at one k-point, with the atoms relaxed from where r²SCAN left them after a search in PBEsol, and corrected for its size, with r²SCAN's changes of energy in a larger supercell of 128 atoms", "program": "Our DFT code, after the semilocal runs in VASP 6.6.1, with our own scripts for the search, the relaxations and the size correction", "known_error": "As it's run here, against 16 measured levels of s and p elements on a site (13 in Si or Ge), this method was 0.10 eV off on average, or 10% of the gap (42% at worst), and mostly too high, where guessing mid-gap is 31% off. That passed our mark. It gave no value for 2 more. The tests of the method as it's run here weren't blind: the calculation, and our rules for which values count, were refined after results on those cases had been seen, though nothing was fitted to them. Localised holes have come out over 1 eV too deep, which for Li in MgO is over 150% of the measured depth."}, "values": {"host_band_gap_eV": 6.0, "stable_charges": [2, 1, 0], "transition_levels": [{"charges": "+2/+1", "above_valence_band_eV": 0.01, "below_conduction_band_eV": 5.99}, {"charges": "+1/0", "above_valence_band_eV": 1.56, "below_conduction_band_eV": 4.45}], "capture_of_a_carrier": {"charge_before": 1, "captures": "electron", "zero_phonon_line_eV": 4.45, "relaxation_energy_eV": 1.39, "mean_phonon_energy_meV": 63, "huang_rhys_factor": 22.1, "classical_barrier_to_nonradiative_capture_eV": 1.69, "emission_peak_if_radiative_eV": 3.06, "emission_width_at_300_K_eV": 0.76}}}}, "agreement": "The functionals r²SCAN, HSE06 and DD-RSH-CAM agree that this defect can turn positive (a donor level), but not on its charges: in r²SCAN and HSE06 it is stable at a charge of +1 and 0; in DD-RSH-CAM at +2, +1 and 0. A level counts here however deep it is, and needn't dope the crystal. The one level that can be compared is (+1/0): r²SCAN, HSE06 and DD-RSH-CAM put it 20%, 15% and 26% of the way up their gaps, and differ by 11% of the gap. These results aren't independent: the hybrids start from r²SCAN's structures and spins, or from each other's, and try no other charge, and r²SCAN takes HSE06's band edges.", "formation_energy_from_the_elements_in_mid_gap": {"about": "The guest comes from its element at 0 K, and any atom that it replaces returns to its own, so no compound limits their chemical potentials. The Fermi level is in the middle of HSE06's gap, and each method has its own lowest charge there. The elements have r²SCAN's structures and magnetic orders in each method, but for weak moments and moves worth under 0.05 eV, and any change that r²SCAN found in a larger supercell is added in each. Unless it's noted otherwise, the r²SCAN and rev-vdW-DF2 values are VASP's, shifted by our DFT code's difference from it on single points in r²SCAN. The HSE06 value comes from the same code and supercells as its levels, with no dispersion forces. The rev-vdW-DF2 value comes from single points in VASP on r²SCAN's structures and spins, at each charge within 0.5 eV of the lowest in r²SCAN. HSE06's and rev-vdW-DF2's formation energies haven't been checked against measurements. HSE06's value rests on elemental Sc, and a hybrid is poorly suited to a metal with partly filled d bands.", "r²SCAN": {"program": "VASP, shifted towards our DFT code", "charge": 0, "energy_eV": 2.13}, "HSE06": {"program": "our DFT code", "charge": 0, "energy_eV": 2.13, "by_charge_with_fermi_level_at_valence_band_top_eV": {"+1": 1.31, "0": 2.13}}, "rev-vdW-DF2": {"program": "VASP, shifted towards our DFT code", "charge": 0, "energy_eV": 1.68}, "agreement": {"on_the_sign": "they agree", "spread_eV": 0.45, "spread_as_percent_of_the_mean_size": 23}}, "explaining_quantities": {"about": "These are for the first supercell, and the charges that came out stable, except those whose energy is only an estimate. Each functional relaxes from the last one's structure, and stops once it's predicted to gain under 8 meV more (16 in r²SCAN, after its first step), so distances may be a few hundredths of an Å off its own minimum, or still the last one's. One k-point can split bonds that should be equal, by as much as 6% for a soft centre in a narrow gap, and so a splitting of that size doesn't show a real distortion. A guest's move off its site may be false too. Orbitals are Kohn–Sham ones at the supercell's one k-point, which misses the band edges, and count from that functional's own valence-band top with no correction for the cell's charge, so they aren't transition levels. The nearest atoms needn't all be bonded.", "host_band_edges_on_r²SCAN's_structure_with_the_mean_potentials_aligned": {"r²SCAN": {"valence_band_top_eV": 0.0, "conduction_band_bottom_eV": 4.67}, "HSE06": {"valence_band_top_eV": -0.62, "conduction_band_bottom_eV": 4.72}}, "host_static_permittivity_in_r²SCAN_principal_values": [8.4, 8.5, 10.1], "r²SCAN": {"moments_and_shares": "within VASP's atomic spheres", "nearest_atoms_of_the_replaced_atom_Å": {"N": [2.03, 2.03, 2.04, 2.07]}, "by_charge": {"+1": {"nearest_atoms_Å": {"N": [1.53, 1.54, 1.54, 2.67]}, "guest_off_its_site_Å": 0.44, "largest_move_of_a_host_atom_Å": 0.43, "percent_of_the_trapped_carrier_on_the_guest": 1}, "0": {"no_atom_moved_in_this_functional": true, "nearest_atoms_Å": {"N": [1.66, 1.66, 1.67, 1.67]}, "guest_off_its_site_Å": 0.07, "largest_move_of_a_host_atom_Å": 0.39, "the_cell's_moment_μB": 0, "highest_filled_orbital": {"eV": 0.15, "percent_on_the_guest": 0}, "lowest_empty_orbital": {"eV": 5.17, "percent_on_the_guest": 1}}}}, "HSE06": {"moments_and_shares": "Hirshfeld's and Voronoi's, in our DFT code", "nearest_atoms_of_the_replaced_atom_Å": {"N": [2.02, 2.02, 2.03, 2.07]}, "by_charge": {"+1": {"nearest_atoms_Å": {"N": [1.53, 1.53, 1.53, 2.67]}, "guest_off_its_site_Å": 0.43, "largest_move_of_a_host_atom_Å": 0.43, "the_cell's_moment_μB": 1, "moment_on_the_guest_μB": 0.01, "highest_filled_orbital": {"eV": 0.03, "percent_on_the_guest": 0}, "lowest_empty_orbital": {"eV": 2.44, "percent_on_the_guest": 3}}, "0": {"nearest_atoms_Å": {"N": [1.66, 1.66, 1.66, 1.67]}, "guest_off_its_site_Å": 0.07, "largest_move_of_a_host_atom_Å": 0.39, "the_cell's_moment_μB": 0, "highest_filled_orbital": {"eV": 0.16, "percent_on_the_guest": 1}, "lowest_empty_orbital": {"eV": 6.09, "percent_on_the_guest": 1}}}}, "DD-RSH-CAM": {"moments_and_shares": "Hirshfeld's and Voronoi's, in our DFT code", "nearest_atoms_of_the_replaced_atom_Å": {"N": [2.02, 2.02, 2.03, 2.07]}, "by_charge": {"+2": {"nearest_atoms_Å": {"N": [1.51, 1.53, 1.52], "Al": [2.71]}, "guest_off_its_site_Å": 0.54, "largest_move_of_a_host_atom_Å": 0.79, "the_cell's_moment_μB": 0, "highest_filled_orbital": {"eV": 0.04, "percent_on_the_guest": 0}, "lowest_empty_orbital": {"eV": 5.34, "percent_on_the_guest": 3}}, "+1": {"nearest_atoms_Å": {"N": [1.53, 1.53, 1.53, 2.67]}, "guest_off_its_site_Å": 0.45, "largest_move_of_a_host_atom_Å": 0.42, "the_cell's_moment_μB": 1, "moment_on_the_guest_μB": 0.01, "highest_filled_orbital": {"eV": 0.0, "percent_on_the_guest": 0}, "lowest_empty_orbital": {"eV": 3.7, "percent_on_the_guest": 3}}, "0": {"nearest_atoms_Å": {"N": [1.66, 1.66, 1.67, 1.67]}, "guest_off_its_site_Å": 0.06, "largest_move_of_a_host_atom_Å": 0.39, "the_cell's_moment_μB": 0, "highest_filled_orbital": {"eV": 0.15, "percent_on_the_guest": 1}, "lowest_empty_orbital": {"eV": 7.04, "percent_on_the_guest": 0}}}}}, "structure": {"host": {"relaxed_in": "r²SCAN", "relaxed_by": "our DFT code", "cell": {"a": 10.037, "b": 6.322, "c": 7.426, "beta": 132.42}, "sites": [["Sc", "2a", 0, 0, 0], ["Al", "2a", 0.0914, 0, 0.6677], ["Al", "2a", 0.5068, 0, 0.0055], ["Al", "2a", 0.5827, 0, 0.6645], ["Al", "4b", 0.2545, 0.253, 0.5017], ["Al", "4b", 0.3413, 0.2476, 0.1728], ["N", "2a", 0.2063, 0, 1.0004], ["N", "2a", 0.2828, 0, 0.6684], ["N", "2a", 0.7005, 0, 0.0034], ["N", "2a", 0.7621, 0, 0.6476], ["N", "4b", 0.0329, 0.2643, 0.1804], ["N", "4b", 0.4455, 0.2523, 0.5034]], "starting_structure": "an ordered model of a disordered alloy, made by putting other elements into a structure from the Materials Project or the Crystallography Open Database and relaxing it with the learned potential PET-OMat"}, "defect_in_r²SCAN": {"supercell_vectors_Å": [[-5.012, 6.322, 5.48], [5.012, 6.322, -5.48], [-5.026, 6.322, -5.484]], "the_16_nearest_atoms_from_the_guest_by_charge_Å": {"+1": [["N", -0.07, 1.32, 0.77], ["N", -0.07, -1.33, 0.77], ["N", -0.1, 0.0, -1.53], ["N", 2.67, 0.0, -0.01], ["N", -2.67, 0.0, 0.0], ["Al", -2.04, 1.54, 0.9], ["Al", -2.04, -1.55, 0.9], ["Al", -2.08, 0.0, -1.79], ["Al", 0.48, 1.55, -2.64], ["Al", 0.48, -1.55, -2.64], ["Al", 0.48, 1.51, 2.67], ["Al", 0.48, -1.51, 2.67], ["Al", 0.49, 3.07, -0.03], ["Al", 0.49, -3.07, -0.03], ["Al", 2.99, 1.59, 0.94], ["Al", 2.99, -1.6, 0.94]], "0": [["N", -0.53, 1.36, 0.79], ["N", -0.53, -1.36, 0.79], ["N", 1.67, 0.0, -0.01], ["N", -0.56, 0.0, -1.58], ["Al", 2.4, 1.54, 0.91], ["Al", 2.4, -1.54, 0.91], ["Al", 2.41, 0.0, -1.8], ["Al", -2.47, -1.53, 0.88], ["Al", -2.47, 1.53, 0.88], ["Al", -0.03, -1.54, -2.64], ["Al", -0.03, 1.54, -2.64], ["Al", -2.51, 0.0, -1.77], ["Al", -0.02, -3.07, -0.01], ["Al", -0.02, 3.07, -0.01], ["Al", -0.03, 1.53, 2.67], ["Al", -0.03, -1.53, 2.67]]}}}, "notes": {"on all the methods": ["Charges from +2 to −2 were calculated, in a supercell of 64 atoms whose images lie 9.8 Å apart. There, at one mean-value k-point, away from Γ, VASP relaxed 56 defect structures with PBEsol, and then, with r²SCAN, the best at each charge that the defect held. A relaxation stops, often at its first step in the second functional, once it is predicted to gain under 4 meV more in the first or 8 meV in the second (16 after its first step), and that gain is counted. One that runs out of steps may have up to 50 meV left. The size correction (after Kumagai and Oba) uses a static permittivity of 8.4 to 10.1 by axis. Of the structures in PBEsol, 28 began from random distortions, at charges of +2, 0 and −1, and ten of these came to no usable end. Where PBEsol left other forms near the best there, the lowest few were relaxed in r²SCAN too. Last, one in PBEsol began from the best structure of a nearby charge. That stage, with its finds carried to nearby charges, lowered the first supercell's own state by 0.21 eV at +2. Since the first supercell's size can decide between close structures, one more of them, at a charge of +2, was relaxed in r²SCAN in a larger one too. No clearly lower state came of that.", "An electron that might trap itself beside it wasn't sought.", "Only the nearest neighbours are listed, so longer bonds may be left out.", "Every value leaves out spin–orbit coupling, which in r²SCAN hardly changes the host's gap.", "The host was relaxed with its symmetry kept. On a coarser k-mesh that both codes took, VASP's gap with the supercell's PAW files differs from our DFT code's in HSE06 by −0.011 eV (−0.2%), and in DD-RSH-CAM by −0.051 eV (−0.8%). The conduction-band bottom is set by our DFT code's gap, so depths below it from VASP's cells would change by as much against VASP's own.", "DD-RSH-CAM's share of exact exchange comes from the electronic permittivity in r²SCAN, and wasn't made self-consistent. Fitted to the screening in the random-phase approximation on r²SCAN's bands, its inverse range is 1.42 Å⁻¹.", "The search can still miss a lower structure. In 91 settled defects of a random sample, twelve further random starting structures at each charge that they held lowered the least energy at some Fermi level by over 0.1 eV in 11, in r²SCAN's first supercell. The median of those falls was 0.4 eV (17% of the gap), and the largest 1.9 eV. Counting unstable charges too, 27 of 424 states fell by over 0.1 eV. This record's values include no such further random structures.", "At a charge of +2, the stage with random starts replaced the search's earlier state, for a gain of under 0.5 eV. That earlier state may not have gone on to any larger supercell or hybrid, where it could be the lower. ", "To scale any error here, 0.1 eV is 1.9% of this crystal's gap in HSE06. The tests and other runs of ours that the methods' notes cite mostly used earlier builds of the programs."], "on r²SCAN": ["Aligned by the mean electrostatic potential, HSE06's valence-band top lies 0.62 eV below r²SCAN's, and its conduction-band bottom 0.05 eV above r²SCAN's, whose gap is 4.67 eV with the supercell's settings. Unless it is said below, a deep level stays put while those edges move, so its depth changes by that edge's shift.", "With r²SCAN, VASP also relaxed the states that are stable or nearly so in a larger supercell, of 128 atoms whose images lie 11.9 Å apart, and corrected them likewise. That changed their energies by +0.29 eV at +2, +0.02 eV at +1 with the hole trapped, −0.01 eV at 0 and +0.06 eV at −1. The results include those changes, while the structures and the relaxation that follows a capture are the first cell's. Any other charge takes the change of the nearest one that was repeated without a trapped carrier. Counting from the valence-band top, the first cell alone gave (+1/0) at 1.10 eV.", "At the level (+1/0) the hole is localised on a single N (one with 3 Al and 1 B neighbours). Its energy is taken from the orbital that it empties, in the distorted cell with that orbital filled, since r²SCAN would spread it out, and moves with the valence-band top from r²SCAN to HSE06. No negative state was found to be stable in the gap (though the crossing (0/−1) lies only 0.28 eV inside the conduction band).", "At a charge of 0, it has 4 N at 1.67 Å, where Sc had 4 N at 2.02 to 2.07 Å. At a charge of +1 the defect has the localised hole. 68% of its orbital is on one N. The N's bond to B, of 1.67 Å, lengthens by 1.00 Å, and its 3 bonds to Al, of 1.94 Å, shorten by 0.05 Å. The N moves 0.55 Å relative to those neighbours. A bond breaks between one B and one N, which part from 1.67 to 2.67 Å.", "At a charge of +2 it or the atoms near it can rearrange, but the best such structure that was found misses being stable by 0.58 eV where it comes nearest: it has 3 N at 1.53 Å, where Sc had 4 N at 2.02 to 2.07 Å (of which 1 N is now 3.30 Å away), and lies 0.5 Å off the site, and one N atom has moved 0.8 Å away from the defect's site.", "These energies put the crystal 84 meV per atom above its competing phases of other formulas, so it is taken as level with them, which narrows the chemical potentials' range or fixes them.", "At a charge of +1 the defect can capture an electron from the conduction-band bottom, which frees 4.27 eV. The atoms then move, by 2.9 amu^½ Å in mass-weighted distance, and give 1.25 eV to phonons, so the emission peaks at 3.02 eV. Of that relaxation, 0.23 eV is the correction for the cell's size, mostly for the ions' polarisation beyond it. The motion and its forces are only those within the cell. By the forces that set off that motion, the phonons' mean energy is 58 meV, and so the Huang–Rhys factor is 22. That makes the band 0.64 eV wide at half its height in the cold, and 0.71 eV at 300 K. The two states' parabolas cross 1.8 eV up, which is the classical barrier to capture without light. Any error in HSE06's gap passes into these energies. Stiff modes rule the phonons' mean energy, so the Huang–Rhys factor is a lower bound. In our tests of an earlier version of this method in GaN, emission peaks were 0.15 to 0.9 eV too low, or 4 to 26% of its gap.", "By this method a hole also traps itself in the perfect crystal, by 0.40 eV, so no more than the rest of its depth binds it to the defect.", "N₂ is taken as no richer than at 1000 K and 1 bar, and all else is at 0 K. With the Fermi level less than 0.56 eV above the valence-band top its energy is below zero, so it would form until it had pushed the Fermi level back. No growth is in equilibrium with so unstable a crystal. ", "HSE06 often makes so wide a gap too narrow, by a few tenths of an eV or, in the widest, by over 2 eV, so levels may lie further from one edge or both than is given, and one just inside the true gap may be missed. The edges' error also passes into the formation energies of charged states, and of those with a shallow or localised carrier.", "The chemical potentials rest on energies at 0 K in r²SCAN, by our DFT code, of the elements, the host and any competing phases, each relaxed within its symmetry and searched for lower magnetic states in small cells. Those phases were picked from lists of known and predicted crystals by earlier calculations and learned potentials' estimates, so one may have been missed. Unmeasured cells that seem to be only the host with a little of the guest weren't counted.", "The formation energy depends only on the difference between the two chemical potentials, and other pairs may give the same."], "on HSE06": ["Our DFT code then relaxed the perfect cell and six of the defect's structures in HSE06, on the same lattice. The perfect cell's atoms moved by up to 0.01 Å, which gained 0.01 eV, and the defect's structures were given the same moves beforehand. The valence-band top and the gap of 5.35 eV are HSE06's by our DFT code for the crystal's own cell, whose atoms were relaxed likewise, but on a k-mesh and with its symmetry kept. That hardly changed the gap.", "At each structure's end our DFT code searched for a lower electronic state, with the net spin free. The atoms were held in that search, so it can miss a state that is lower only once they have moved. For the states that count it found none more than 0.03 eV lower.", "With r²SCAN, VASP also relaxed the states that are stable or nearly so in a larger supercell, of 128 atoms whose images lie 11.9 Å apart, and corrected them likewise. That changed their energies by +0.29 eV at +2, +0.02 eV at +1, −0.01 eV at 0 and +0.06 eV at −1. HSE06 wasn't run in that cell, and its energies at those charges are given the same changes. Any other charge takes the change of the nearest one that was repeated without a trapped carrier. Where its own hole is spread and not trapped, that state takes the change of the one without it.", "As the Fermi level rises through the gap, the defect's charge goes from +1 to 0. (+1/0) lies 0.82 eV above the valence-band top and 4.53 eV below the conduction-band bottom. No negative state was found to be stable in the gap (though the crossing (0/−1) lies only 0.28 eV inside the conduction band).", "Counting from the valence-band top, the study from r²SCAN's energies, in the same gap, has (+1/0) at 1.07 eV. That study's energy at a charge of +1 isn't plain r²SCAN's, whose self-interaction tends to spread a carrier. The trapped hole's energy is taken from its orbital, as calculated in the same structure without that carrier.", "At a charge of 0, it has 4 N at 1.67 Å, where Sc had 4 N at 2.02 to 2.06 Å. At a charge of +1, with one unpaired electron and 67% of the atoms' spin on one N, it has 3 N at 1.53 Å, where Sc had 4 N at 2.02 to 2.06 Å (of which 1 N is now 2.67 Å away), and lies 0.4 Å off the site.", "At a charge of +2 it can rearrange, but the best such structure that was found misses being stable by 0.33 eV where it comes nearest: it has 3 N at 1.52 Å, where Sc had 4 N at 2.02 to 2.06 Å (of which 1 N is now 3.31 Å away), and lies 0.5 Å off the site, and one N atom has moved 0.8 Å away from the defect's site.", "The defect's own relaxation in HSE06 gained 0.01 eV at +2, 0.01 eV at +1, 0.01 eV at 0, 0.00 eV at −1 and 0.02 eV at −2. With self-interaction taken out, the study in r²SCAN traps a hole 1.07 eV from the valence-band top, at a charge of +1. Methods can differ by half an eV or more on such a carrier, even on one structure.", "At a charge of +1 the defect can capture an electron from the conduction-band bottom, which frees 4.53 eV. The atoms then move, by 2.9 amu^½ Å in mass-weighted distance, and give 1.38 eV to phonons, so the emission peaks at 3.15 eV. Of that relaxation, 0.22 eV is the correction for the cell's size, mostly for the ions' polarisation beyond it. The motion and its forces are only those within the cell. By the forces that set off that motion, the phonons' mean energy is 59 meV, and so the Huang–Rhys factor is 23. That makes the band 0.67 eV wide at half its height in the cold, and 0.75 eV at 300 K. The two states' parabolas cross 1.8 eV up, which is the classical barrier to capture without light. Any error in HSE06's gap passes into these energies. Stiff modes rule the phonons' mean energy, so the Huang–Rhys factor is a lower bound. This hybrid's light, as it's calculated here, wasn't checked against measurement.", "HSE06 often makes so wide a gap too narrow, by a few tenths of an eV or, in the widest, by over 2 eV, so levels may lie further from one edge or both than is given, and one just inside the true gap may be missed.", "The search can miss holes that are trapped on separate anions, and the hybrid was given a further start for them only where its notes say so, on one choice of atoms. So a state with several holes may lie lower than any here, by some tenths of an eV or more, which would move or add levels on the valence band's side."], "on DD-RSH-CAM": ["Our DFT code then relaxed the perfect cell and six of the defect's structures in DD-RSH-CAM, on the same lattice. The perfect cell's atoms moved by up to 0.01 Å, which gained 0.01 eV, and the defect's structures were given the same moves beforehand. The valence-band top and the gap of 6.00 eV are DD-RSH-CAM's by our DFT code for the crystal's own cell, whose atoms were relaxed likewise, but on a k-mesh and with its symmetry kept. That hardly changed the gap. DD-RSH-CAM's share of exact exchange falls from 100% at short range to 22% at long range, which is the inverse of the crystal's electronic permittivity, and is half way between at 0.3 Å.", "At each structure's end our DFT code searched for a lower electronic state, with the net spin free. The atoms were held in that search, so it can miss a state that is lower only once they have moved. For the states that count it found none more than 0.03 eV lower.", "With r²SCAN, VASP also relaxed the states that are stable or nearly so in a larger supercell, of 128 atoms whose images lie 11.9 Å apart, and corrected them likewise. That changed their energies by +0.29 eV at +2, +0.02 eV at +1, −0.01 eV at 0 and +0.06 eV at −1. DD-RSH-CAM wasn't run in that cell, and its energies at those charges are given the same changes. Any other charge takes the change of the nearest one that was repeated without a trapped carrier. Where its own hole is spread and not trapped, that state takes the change of the one without it.", "As the Fermi level rises through the gap, the defect's charge goes from +2 to +1, then 0. (+2/+1) lies 0.01 eV above the valence-band top and 5.99 eV below the conduction-band bottom. (+1/0) lies 1.56 eV above the valence-band top and 4.45 eV below the conduction-band bottom. No negative state was found to be stable in the gap (though the crossing (0/−1) lies only 0.21 eV inside the conduction band).", "Counting from the valence-band top, the study from r²SCAN's energies, in HSE06's gap of 5.3 eV, has (+1/0) at 1.07 eV. That puts (+1/0) 4.27 eV below HSE06's conduction-band bottom. That study's energy at a charge of +1 isn't plain r²SCAN's, whose self-interaction tends to spread a carrier. The trapped hole's energy is taken from its orbital, as calculated in the same structure without that carrier.", "At a charge of 0, it has 4 N at 1.67 Å, where Sc had 4 N at 2.02 to 2.06 Å. At a charge of +1, with one unpaired electron and 71% of the atoms' spin on one N, it has 3 N at 1.53 Å, where Sc had 4 N at 2.02 to 2.06 Å (of which 1 N is now 2.68 Å away), and lies 0.4 Å off the site. At a charge of +2, it has 3 N at 1.52 Å, where Sc had 4 N at 2.02 to 2.06 Å (of which 1 N is now 3.32 Å away), and lies 0.5 Å off the site, and one N atom has moved 0.8 Å away from the defect's site.", "The defect's own relaxation in DD-RSH-CAM gained 0.01 eV at +2, 0.01 eV at +1, 0.01 eV at 0, 0.00 eV at −1 and 0.02 eV at −2. With self-interaction taken out, the study in r²SCAN traps a hole 1.07 eV from the valence-band top, at a charge of +1. Methods can differ by half an eV or more on such a carrier, even on one structure.", "At a charge of +1 the defect can capture an electron from the conduction-band bottom, which frees 4.45 eV. The atoms then move, by 3.0 amu^½ Å in mass-weighted distance, and give 1.39 eV to phonons, so the emission peaks at 3.06 eV. Of that relaxation, 0.23 eV is the correction for the cell's size, mostly for the ions' polarisation beyond it. The motion and its forces are only those within the cell. By the forces that set off that motion, the phonons' mean energy is 63 meV, and so the Huang–Rhys factor is 22. That makes the band 0.69 eV wide at half its height in the cold, and 0.76 eV at 300 K. The two states' parabolas cross 1.7 eV up, which is the classical barrier to capture without light. Any error in DD-RSH-CAM's gap passes into these energies. Stiff modes rule the phonons' mean energy, so the Huang–Rhys factor is a lower bound. This hybrid's light, as it's calculated here, wasn't checked against measurement.", "That near the valence-band top, and at so high a charge, (+2/+1) may not lie in the gap at all, given the error of the correction for the cell's size.", "In the study in r²SCAN, the last hole at a charge of +2 is bound hardly more deeply, if at all, than one that traps itself in the perfect crystal, which gains 0.40 eV with its self-interaction avoided. So it may belong or pass to the host, and that charge may not be stable.", "The search can miss holes that are trapped on separate anions, and the hybrid was given a further start for them only where its notes say so, on one choice of atoms. So a state with several holes may lie lower than any here, by some tenths of an eV or more, which would move or add levels on the valence band's side.", "This B has no valence electron left to give once the defect's charge is 0, so at +2 the further holes are on the host's atoms."]}, "run_times": ["HSE06 single point, with a search for lower states, in our DFT code, 2 runs (64 atoms): 152 to 248 s each on 8 vCPUs (Intel Xeon).", "HSE06 relaxation, with a search for lower states, in our DFT code, 7 runs (64 atoms): 148 to 388 s each on 8 vCPUs (AMD EPYC, Intel Xeon).", "HSE06 band edges of the host in our DFT code (16 atoms): 15 s on 16 vCPUs (AMD EPYC).", "HSE06 relaxation of the host's own cell in our DFT code (16 atoms): 73 s on 8 vCPUs (Intel Xeon).", "HSE06 band edges of the host in our DFT code (16 atoms): 43 s on 8 vCPUs (AMD EPYC).", "DD-RSH-CAM single point, with a search for lower states, in our DFT code, 2 runs (64 atoms): 104 to 209 s each on 8 vCPUs (AMD EPYC, Intel Xeon).", "DD-RSH-CAM relaxation, with a search for lower states, in our DFT code, 7 runs (64 atoms): 272 to 860 s each on 8 vCPUs (AMD EPYC, Intel Xeon).", "DD-RSH-CAM band edges of the host in our DFT code (16 atoms): 23 s on 16 vCPUs (AMD EPYC).", "DD-RSH-CAM relaxation of the host's own cell in our DFT code (16 atoms): 127 s on 8 vCPUs (Intel Xeon).", "DD-RSH-CAM band edges of the host in our DFT code (16 atoms): 192 s on 8 vCPUs (Intel Xeon).", "HSE06 single point of a reference in our DFT code, 2 runs (2 to 12 atoms): 19 to 32 s each on 8 vCPUs (AMD EPYC).", "r²SCAN single point, with a search for lower states, in our DFT code, 3 runs (64 atoms): 26 to 78 s each on 8 vCPUs (AMD EPYC, Intel Xeon).", "r²SCAN single point of a reference in our DFT code, 2 runs (2 to 12 atoms): 3 to 8 s each on 8 vCPUs (AMD EPYC)."]}